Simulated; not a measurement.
{"formula": "CuScOSe", "space_group": "P4/nmm", "property": "phonon spectrum", "method": {"name": "harmonic phonons by finite displacements in r²SCAN", "program": "The DFT code for the forces and phonopy 4.13 for the interpolation, with our own scripts for the force constants and sums", "known_error": "In our tests of r²SCAN on insulators without moments, the highest optical frequency at Γ, without any longitudinal shift, was typically 1.3% from the measured one (91 crystals) and the entropy at 298 K 1.2% (62), with nine in ten within about 6 and 4%, but one soft polar mode was 30% too low."}, "notes": ["The force constants are from frozen waves at 12 distinct wavevectors, on a superlattice that is at least 14 Å across.", "The LO–TO splitting is from Born charges and ε∞ found by perturbation theory with r²SCAN.", "The optical frequencies at Γ are without the shift of the longitudinal modes.", "The sums over the modes are given whether or not the crystal survives to each temperature, and leave out anharmonicity and thermal expansion.", "An instability between the calculated wavevectors could be missed, as could a weak one to a uniform strain.", "The Debye temperature is that of a Debye spectrum with the same mean frequency, and can lie far from the usual one, which rests on the sound waves.", "The dispersion's lines are in the reciprocal axes of the conventional cell, and run from Γ up to the wave that doubles the primitive cell. A point with * is interpolated, which is least sure for the lowest branches, and can make a real mode imaginary. At ζ = 0 the longitudinal modes have their shift for that direction.", "The remaining notes are on the crystal's structure and ground state.", "r²SCAN puts Cu's and Ag's filled d levels too high, so such a compound's gap is typically 0.6 to 1.1 eV too narrow, and can close."], "structure": {"origin_choice": 2, "cell": {"a": 3.68, "c": 8.712}, "sites": [["Cu", "2a", 0.75, 0.25, 0], ["Sc", "2c", 0.25, 0.25, 0.3852], ["O", "2b", 0.75, 0.25, 0.5], ["Se", "2c", 0.25, 0.25, 0.8054]], "relaxed_in": "r²SCAN", "starting_structure": "a calculated one from the Open Quantum Materials Database"}, "values": {"has_imaginary_modes": false, "highest_frequency_cm-1": 642, "optical_frequencies_at_gamma_cm-1": [47, 47, 94, 94, 96, 99, 99, 133, 162, 162, 182, 190, 206, 206, 330, 360, 392, 392, 503, 568, 568], "highest_longitudinal_frequency_at_gamma_cm-1": 612, "frequencies_at_zone_boundary_cm-1": {"Z": [28, 28, 35, 35, 78, 93, 93, 97, 102, 102, 104, 162, 162, 203, 204, 204, 209, 330, 359, 393, 393, 567, 567, 612], "M": [59, 59, 60, 60, 112, 112, 152, 152, 168, 168, 192, 192, 196, 196, 215, 215, 325, 325, 363, 363, 366, 366, 642, 642], "A": [59, 59, 62, 62, 112, 112, 160, 160, 173, 173, 184, 184, 195, 195, 215, 215, 325, 325, 363, 363, 364, 364, 641, 641], "X": [66, 66, 72, 72, 104, 104, 126, 126, 141, 141, 175, 175, 180, 180, 188, 188, 325, 325, 401, 401, 487, 487, 553, 553], "R": [66, 66, 71, 71, 105, 105, 126, 126, 134, 134, 180, 180, 180, 180, 186, 186, 325, 325, 398, 398, 486, 486, 557, 557]}, "dispersion_cm-1": {"(ζ, 0, 0)": {"ζ = 0": [0, 0, 0, 47, 56, 94, 96, 99, 99, 133, 134, 162, 162, 182, 190, 206, 206, 330, 360, 392, 503, 504, 568, 568], "ζ = 1/8*": [23, 26, 49, 74, 86, 95, 97, 97, 103, 130, 146, 160, 163, 183, 190, 204, 229, 317, 360, 399, 490, 516, 562, 570], "ζ = 1/4": [40, 51, 68, 87, 90, 95, 100, 124, 131, 140, 152, 169, 169, 184, 187, 200, 273, 303, 364, 420, 462, 535, 546, 570], "ζ = 3/8*": [52, 72, 72, 79, 95, 95, 112, 128, 140, 158, 160, 173, 176, 186, 186, 193, 310, 313, 376, 432, 451, 520, 546, 563], "ζ = 1/2": [66, 66, 72, 72, 104, 104, 126, 126, 141, 141, 175, 175, 180, 180, 188, 188, 325, 325, 401, 401, 487, 487, 553, 553]}, "(ζ, ζ, 0)": {"ζ = 0": [0, 0, 0, 47, 56, 94, 96, 99, 99, 133, 134, 162, 162, 182, 190, 206, 206, 330, 360, 392, 503, 504, 568, 568], "ζ = 1/8*": [33, 36, 62, 65, 79, 95, 107, 108, 121, 127, 157, 163, 164, 184, 189, 220, 234, 312, 360, 386, 479, 537, 543, 583], "ζ = 1/4": [50, 65, 68, 93, 94, 105, 113, 130, 142, 148, 156, 166, 186, 188, 195, 231, 293, 324, 360, 366, 433, 473, 587, 608], "ζ = 3/8*": [55, 62, 66, 77, 109, 111, 140, 148, 164, 165, 175, 176, 193, 194, 204, 224, 340, 343, 353, 362, 380, 385, 627, 632], "ζ = 1/2": [59, 59, 60, 60, 112, 112, 152, 152, 168, 168, 192, 192, 196, 196, 215, 215, 325, 325, 363, 363, 366, 366, 642, 642]}, "(0, 0, ζ)": {"ζ = 0": [0, 0, 0, 47, 47, 94, 94, 96, 99, 99, 137, 162, 162, 190, 206, 206, 217, 330, 360, 392, 392, 568, 568, 612], "ζ = 1/8*": [8, 8, 24, 46, 46, 93, 93, 96, 100, 100, 133, 162, 162, 192, 206, 206, 216, 330, 359, 393, 393, 567, 567, 612], "ζ = 1/4*": [16, 16, 43, 43, 47, 93, 93, 97, 101, 101, 124, 162, 162, 196, 205, 205, 214, 330, 359, 393, 393, 567, 567, 612], "ζ = 3/8*": [23, 23, 38, 38, 67, 93, 93, 97, 102, 102, 112, 162, 162, 200, 205, 205, 211, 330, 359, 393, 393, 567, 567, 612], "ζ = 1/2": [28, 28, 35, 35, 78, 93, 93, 97, 102, 102, 104, 162, 162, 203, 204, 204, 209, 330, 359, 393, 393, 567, 567, 612]}}, "density_of_states": {"bin_width_cm-1": 40, "percent_of_modes": [1, 13, 14, 14, 20, 5, 1, 3, 5, 8, 3, 2, 1, 3, 4, 3, 0]}, "mean_frequency_cm-1": 232, "mean_frequency_by_element_cm-1": {"Cu": 109, "Sc": 236, "O": 446, "Se": 137}, "debye_temperature_of_the_mean_frequency_K": 445, "widest_gap_cm-1": 0, "zero_point_energy_meV_per_atom": 43.1, "vibrational_free_energy_meV_per_atom": {"50 K": 43, "100 K": 39, "200 K": 22, "298 K": -4, "600 K": -126, "1000 K": -344}, "vibrational_entropy_J_per_K_mol_atoms": {"50 K": 3.4, "100 K": 10.3, "200 K": 21.6, "298 K": 29.9, "600 K": 46.1, "1000 K": 58.5}, "isochoric_heat_capacity_J_per_K_mol_atoms": {"50 K": 6.6, "100 K": 13.2, "200 K": 19.3, "298 K": 21.8, "600 K": 24.0, "1000 K": 24.6}, "isochoric_specific_heat_at_298_K_J_per_g_K": 0.429, "mean_on_site_force_constant_N_per_m": {"Cu": 53, "Sc": 177, "O": 203, "Se": 100}, "rms_displacement_along_one_axis_at_298_K_Å": {"Cu": 0.131, "Sc": 0.083, "O": 0.081, "Se": 0.099}, "rms_displacement_along_one_axis_at_0_K_Å": {"Cu": 0.054, "Sc": 0.045, "O": 0.054, "Se": 0.044}, "rms_displacement_by_axis_at_298_K_Å": {"Cu": {"c": 0.137, "perpendicular to c": 0.127}, "Sc": {"c": 0.089, "perpendicular to c": 0.079}, "O": {"c": 0.095, "perpendicular to c": 0.073}, "Se": {"c": 0.087, "perpendicular to c": 0.105}}}, "ground_state": {"method": "r²SCAN", "program": "dft", "energy_above_hull_meV_per_atom": 61, "magnetic_order": "none"}, "notes_on_the_results": {"notes": ["The zone's boundary is listed only where a wave doubles the cell. The softest mode there has 58% of its kinetic energy on Cu and 42% on Se, and moves the atoms mostly perpendicular to c. Cu moves furthest.", "The spectrum has no gap wider than 6 cm⁻¹."]}, "run_times": {"this_property": ["r²SCAN single point, 9 runs (8 atoms, 256 k-points): 11 to 31 s each on 4 vCPUs (AMD EPYC), summing to 4.2 min.", "r²SCAN single point, 37 runs: from 16 s (16 atoms, 128 k-points) to 42 s (32 atoms, 64 k-points) on 16 vCPUs, summing to 17 min.", "r²SCAN DFPT permittivity and Born charges with their ground state (8 atoms, 128 k-points, 432-point k-mesh for the density and further k-points of its own for the field's response): 61 s on 4 vCPUs (AMD EPYC).", "phonopy, phonon spectrum and thermal properties from given force constants (8 atoms): 2 s on 4 vCPUs (AMD EPYC).", "phonopy, phonon density of states from given force constants (8 atoms): 2 s on 4 vCPUs (AMD EPYC).", "phonopy, phonon dispersion from given force constants (8 atoms): 2 s on 4 vCPUs (AMD EPYC).", "Together these used 5.0 vCPU-hours."]}}